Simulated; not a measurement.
{"formula": "Cu4Zn3", "space_group": "R-3", "property": "electric field gradients and quadrupole couplings", "method": {"name": "r²SCAN", "program": "dft", "known_error": "In our tests on 74 crystals, 83 quadrupole couplings of various elements lay typically 10% from the measured ones, and within 25% four times in five, though small ones can be far off."}, "caution": "Some of these results are doubtful; see the notes after them.", "structure": {"cell": {"a": 10.878, "c": 5.038}, "sites": [["Cu", "3a", 0, 0, 0], ["Cu", "3b", 0, 0, 0.5], ["Cu", "18f", 0.047, 0.2373, 0.1651], ["Zn", "18f", 0.0468, 0.2364, 0.6678]], "relaxed_in": "r²SCAN", "starting_structure": "a calculated one from the Alexandria database"}, "values": {"sites": null}, "ground_state": {"method": "r²SCAN", "program": "dft", "energy_above_hull_meV_per_atom": 9, "magnetic_order": "none"}, "notes_on_the_results": {"notes": ["The gradients are for atoms at rest. Vzz is the tensor's principal value of largest size, in 10²¹ V/m², and η its asymmetry. C_Q is the size of eQVzz/h, for ⁶³Cu, which has spin 3/2 and Q = −220 mb (Stone, IAEA, INDC(NDS)-0833, 2021). A site's number counts its element's sites in the structure's order. None is given as a value, since a gradient at Cu didn't settle.", "The gradient at Cu1 didn't settle, since its Vzz of about +0.07 changes by 0.06 on a coarser mesh of k-points.", "At Cu2, Vzz = −1.81 along c (towards a neighbouring Cu) and η = 0, so ⁶³Cu has C_Q = 9.61 MHz and its NQR line at 4.80 MHz.", "At Cu3, Vzz = −0.96 along its bonds to Cu and Zn and η = 0.06, so ⁶³Cu has C_Q = 5.11 MHz and its NQR line at 2.56 MHz.", "By Löwdin's projections, Cu2's d orbitals hold 9.82 electrons, and dxy + dx²−y² − (dxz + dyz)/2 − dz² is −0.01, with z along the axis of Vzz; Cu3's d orbitals hold 9.82 electrons, and dxy + dx²−y² − (dxz + dyz)/2 − dz² is 0.00, with z along the axis of Vzz. These counts move charge from anions to cations, so they compare only between sites with like neighbours, and to about 0.03 electron. A positive imbalance makes Vzz more positive, but uneven p orbitals, which aren't counted, often outweigh it.", "Vzz at other sites: Zn −0.45.", "At another element's site that isn't called unsure, a coarser mesh of k-points may change the gradient by up to a quarter, or by 0.04 × 10²¹ V/m² where it is small."]}, "run_times": {"this_property": ["r²SCAN single point with electric field gradients, 2 runs (14 atoms): 18 s (1,080 k-points) and 24 s (640 k-points) on 16 vCPUs.", "r²SCAN single point (14 atoms, 640 k-points): 33 s on 16 vCPUs (Intel Xeon).", "Together these used 20 vCPU-minutes."]}}